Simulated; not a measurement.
{"material": "amorphous Ti₀.₈Sc₀.₂O₁.₉ on 4H-SiC", "family": "amorphous insulators on GaN and silicon carbide", "design": {"channel": "4H-SiC", "host": "Ti", "guest": "Sc", "share": 0.2, "nitrogen": 0}, "what": "one cell of amorphous Ti₀.₈Sc₀.₂O₁.₉", "formula": "Sc8Ti32O76", "method": "Quenched from the melt with the learned potential PET-MAD, which also gave the vibrations, and relaxed with its cell in r²SCAN (our DFT code). The gap with vibrations is from one snapshot, so its difference from the gap at rest is noisy. A gap is at Γ. It passes over one filled level for every 20 anions, and up to as many empty ones that are spread over fewer than ten atoms. The number of empty levels that are passed over is 1 in r²SCAN, 1 in HSE06, and in dielectric-dependent PBE0 0 at rest and 3 in the snapshot. So those four gaps may not all end on the same level. With no empty level passed over in each, and the same filled ones, the gaps would be 3.49, 4.72, 5.15 and 4.76 eV. Our DFT code is version 0.2.0, and VASP is version 6.6.1, in our patched build r10. PET-MAD gives forces in two ways, as the gradient of its energy and by a quicker direct prediction, which needn't agree with it. This cell was quenched with the gradient, and the glasses in the method's own check against measurements with the direct forces. The optical permittivity is from r²SCAN in VASP.", "check_against_measurements": {"summary": "Barriers for holes were compared with 18 photoemission values from three groups, mostly of simple oxides on GaN. A change of insulator within one group's values was 0.63 eV off, against 1.03 eV for predicting no change, but among the metal oxides alone it was hardly better than predicting no change. Barriers for electrons failed the same check (1.6 eV off, no better than no change), and oxynitrides, the interface's own dipole and the other properties are unchecked.", "properties": {"barrier for holes": {"bar": "missed, with an error in a change of 0.63 eV, where 0.5 was allowed and predicting no change gives 1.03", "least_change_taken_as_resolved": "0.65 eV"}}, "failed": {"barrier for electrons": "an error in a change of 1.63 eV, against a bar of 0.50 and 1.60 for predicting no change"}}, "known_limit": "Against 12 measured cases on GaN and SiC, ten of this method's conduction edges were within about 0.8 eV, as often high as low. MgO's was about 3 eV too low, and that of an oxide of Al and Ti 1.5 eV too high. So a change in the barrier for electrons between insulators was no better than predicting none.", "caveats": ["By our own rule, a cell is partly crystallised if its cations' strongest Bragg peak is over half a perfect crystal's. Glassy ones have 0.15 to 0.4 of it, and some lie between.", "The hybrid's gaps of these glasses can miss those of real films by about 2 eV either way. Silica's is 9.9 eV against a measured 8.9 (Afanas'ev and Stesmans, 2000), and MgO's barriers on GaN are 2.3 eV for holes and 0.1 for electrons, against a measured 1.2 and 2.8 (Supardan and colleagues, 2019)."], "quench_ps": 14.1, "partly_crystallised": false, "density_g_cm3": 3.487, "optical_permittivity_zz": 4.639, "gap_ev": {"r2scan": 3.54, "hse06": 4.748, "dielectric_dependent_pbe0": 5.15, "dielectric_dependent_pbe0_with_vibrations": 4.961}, "cations": {"Sc": {"anions_around": 6.25, "median_bond_angstrom": 2.124}, "Ti": {"anions_around": 5.219, "median_bond_angstrom": 1.905}}, "largest_force_left_ev_angstrom": 0.049, "structure_from_learned_potential": {"lattice_angstrom": [[11.42, 0.0, 0.0], [0.0, 11.42, 0.0], [0.0, 0.0, 11.42]], "sites_fractional": [["O", 0.0887, 0.9292, 0.3187], ["O", 0.831, 0.3143, 0.9605], ["O", 0.0443, 0.3506, 0.3862], ["O", 0.2777, 0.2615, 0.8115], ["Ti", 0.552, 0.5584, 0.1939], ["Ti", 0.8929, 0.395, 0.3438], ["Sc", 0.5644, 0.5281, 0.9104], ["Ti", 0.0759, 0.9447, 0.4992], ["O", 0.999, 0.1536, 0.2173], ["O", 0.7192, 0.2108, 0.7532], ["O", 0.3293, 0.0842, 0.6173], ["Ti", 0.4234, 0.338, 0.8031], ["O", 0.5682, 0.6764, 0.8232], ["O", 0.6415, 0.4799, 0.0787], ["Sc", 0.9526, 0.9175, 0.1972], ["Ti", 0.4057, 0.1554, 0.011], ["Sc", 0.2501, 0.0821, 0.772], ["O", 0.0976, 0.9263, 0.0879], ["O", 0.795, 0.6745, 0.57], ["Ti", 0.1563, 0.2199, 0.1777], ["O", 0.5333, 0.8979, 0.2232], ["Ti", 0.0189, 0.2138, 0.4799], ["O", 0.0366, 0.5121, 0.57], ["Ti", 0.608, 0.2743, 0.6281], ["O", 0.0264, 0.2724, 0.6212], ["O", 0.6819, 0.9868, 0.8913], ["Ti", 0.3104, 0.476, 0.1313], ["O", 0.446, 0.422, 0.2209], ["O", 0.3937, 0.2911, 0.4134], ["O", 0.2183, 0.3593, 0.2294], ["O", 0.4748, 0.1029, 0.1382], ["O", 0.8535, 0.2535, 0.4149], ["O", 0.476, 0.2847, 0.9458], ["Ti", 0.2088, 0.9398, 0.21], ["O", 0.4458, 0.7925, 0.5071], ["O", 0.6872, 0.7363, 0.3892], ["O", 0.6495, 0.8535, 0.7187], ["O", 0.2098, 0.9265, 0.8541], ["O", 0.1084, 0.6615, 0.9749], ["Ti", 0.5298, 0.0582, 0.2894], ["Ti", 0.7603, 0.3553, 0.811], ["Ti", 0.3076, 0.2287, 0.5277], ["O", 0.9968, 0.53, 0.2739], ["Ti", 0.253, 0.5734, 0.8796], ["O", 0.0068, 0.8406, 0.8842], ["O", 0.8267, 0.42, 0.6822], ["O", 0.4461, 0.6558, 0.2871], ["O", 0.5718, 0.5948, 0.5632], ["Ti", 0.9009, 0.2126, 0.1036], ["O", 0.4116, 0.8767, 0.7159], ["Ti", 0.3464, 0.7235, 0.3917], ["Ti", 0.0185, 0.9918, 0.8024], ["Ti", 0.5316, 0.3467, 0.3555], ["O", 0.9568, 0.0605, 0.4749], ["O", 0.6125, 0.3648, 0.5017], ["O", 0.4512, 0.2631, 0.6556], ["O", 0.7682, 0.9415, 0.5469], ["O", 0.8813, 0.0181, 0.7497], ["Ti", 0.6513, 0.8152, 0.875], ["Sc", 0.7708, 0.093, 0.4415], ["O", 0.9866, 0.8215, 0.5206], ["Ti", 0.684, 0.8367, 0.2496], ["O", 0.8276, 0.4959, 0.4521], ["Ti", 0.1134, 0.4098, 0.6678], ["O", 0.7427, 0.5019, 0.8924], ["O", 0.8472, 0.8643, 0.3284], ["O", 0.6295, 0.4968, 0.3236], ["O", 0.2549, 0.2065, 0.0408], ["Ti", 0.1383, 0.2794, 0.9153], ["O", 0.1868, 0.5439, 0.7495], ["O", 0.238, 0.4433, 0.9913], ["O", 0.102, 0.9926, 0.6637], ["Ti", 0.7636, 0.0278, 0.0249], ["Ti", 0.3746, 0.9426, 0.5413], ["O", 0.2381, 0.8881, 0.4952], ["O", 0.849, 0.3659, 0.1846], ["Sc", 0.7164, 0.0258, 0.7089], ["O", 0.0613, 0.3744, 0.8225], ["O", 0.4363, 0.0257, 0.4155], ["O", 0.2476, 0.6127, 0.4314], ["O", 0.6493, 0.1297, 0.5663], ["Ti", 0.039, 0.6103, 0.1392], ["Sc", 0.5324, 0.7368, 0.6572], ["Ti", 0.681, 0.5876, 0.4574], ["Sc", 0.1524, 0.4895, 0.3506], ["Ti", 0.9346, 0.6891, 0.9004], ["Ti", 0.8265, 0.8151, 0.4809], ["O", 0.4288, 0.5851, 0.0649], ["O", 0.3918, 0.0485, 0.8891], ["O", 0.3, 0.868, 0.0587], ["O", 0.2049, 0.5811, 0.1904], ["Ti", 0.381, 0.8767, 0.8736], ["O", 0.095, 0.1318, 0.855], ["O", 0.3009, 0.7288, 0.8841], ["Ti", 0.891, 0.5506, 0.6191], ["O", 0.5949, 0.3881, 0.7755], ["O", 0.9135, 0.0685, 0.0055], ["O", 0.1748, 0.1651, 0.4611], ["O", 0.5941, 0.2125, 0.3146], ["O", 0.2414, 0.362, 0.5857], ["Sc", 0.4374, 0.779, 0.1369], ["O", 0.9157, 0.565, 0.0324], ["O", 0.3994, 0.4936, 0.8315], ["O", 0.7883, 0.7513, 0.9202], ["O", 0.7769, 0.9016, 0.1232], ["Ti", 0.1609, 0.8248, 0.9693], ["O", 0.6257, 0.7074, 0.1612], ["O", 0.2409, 0.0918, 0.229], ["Ti", 0.7972, 0.4517, 0.0413], ["O", 0.3075, 0.827, 0.2729], ["O", 0.7477, 0.1528, 0.1185], ["O", 0.0513, 0.2842, 0.0541], ["O", 0.6773, 0.0029, 0.3253], ["O", 0.9902, 0.7475, 0.1686], ["O", 0.5102, 0.8404, 0.9668], ["O", 0.9344, 0.625, 0.7623]]}, "structure_after_r2scan": {"lattice_angstrom": [[11.592, -0.021, -0.093], [-0.021, 11.301, -0.023], [-0.093, -0.023, 11.298]], "sites_fractional": [["O", 0.0889, 0.9265, 0.3187], ["O", 0.8329, 0.3153, 0.9576], ["O", 0.0438, 0.3471, 0.3818], ["O", 0.273, 0.2658, 0.8078], ["Ti", 0.5536, 0.557, 0.192], ["Ti", 0.8944, 0.3957, 0.3431], ["Sc", 0.5628, 0.5229, 0.9108], ["Ti", 0.0763, 0.9437, 0.4978], ["O", 0.0015, 0.1509, 0.2184], ["O", 0.713, 0.2092, 0.7557], ["O", 0.3251, 0.0855, 0.6175], ["Ti", 0.419, 0.3382, 0.8004], ["O", 0.5679, 0.6749, 0.8269], ["O", 0.6425, 0.4768, 0.0783], ["Sc", 0.9546, 0.9194, 0.1959], ["Ti", 0.4016, 0.1598, 0.0136], ["Sc", 0.2431, 0.0843, 0.7704], ["O", 0.1001, 0.9287, 0.0878], ["O", 0.7975, 0.6741, 0.5724], ["Ti", 0.157, 0.2208, 0.1818], ["O", 0.5332, 0.8957, 0.2233], ["Ti", 0.0211, 0.211, 0.4775], ["O", 0.0366, 0.5111, 0.5663], ["Ti", 0.6022, 0.2712, 0.629], ["O", 0.0322, 0.2706, 0.6211], ["O", 0.6783, 0.9879, 0.8913], ["Ti", 0.3112, 0.4764, 0.135], ["O", 0.4479, 0.4177, 0.2186], ["O", 0.3969, 0.2847, 0.4103], ["O", 0.221, 0.3606, 0.2352], ["O", 0.4718, 0.1047, 0.1408], ["O", 0.8548, 0.254, 0.415], ["O", 0.4715, 0.2885, 0.947], ["Ti", 0.2093, 0.9382, 0.2114], ["O", 0.4435, 0.7915, 0.5085], ["O", 0.6889, 0.737, 0.39], ["O", 0.6478, 0.8508, 0.7179], ["O", 0.208, 0.9262, 0.8518], ["O", 0.1101, 0.6605, 0.9718], ["Ti", 0.5284, 0.054, 0.2913], ["Ti", 0.7587, 0.3555, 0.8091], ["Ti", 0.3062, 0.2284, 0.5231], ["O", 0.0004, 0.5327, 0.2751], ["Ti", 0.2521, 0.5744, 0.8778], ["O", 0.0067, 0.8424, 0.8851], ["O", 0.8275, 0.4185, 0.681], ["O", 0.4473, 0.6522, 0.2876], ["O", 0.5754, 0.5959, 0.5643], ["Ti", 0.9051, 0.2124, 0.104], ["O", 0.411, 0.8778, 0.7174], ["Ti", 0.3491, 0.719, 0.3916], ["Ti", 0.0162, 0.9948, 0.8034], ["Ti", 0.5326, 0.3437, 0.3551], ["O", 0.9565, 0.0581, 0.4712], ["O", 0.6115, 0.3652, 0.5044], ["O", 0.4463, 0.2641, 0.6526], ["O", 0.7728, 0.9425, 0.5482], ["O", 0.8791, 0.0223, 0.7539], ["Ti", 0.6498, 0.8151, 0.8768], ["Sc", 0.7705, 0.0949, 0.4409], ["O", 0.9878, 0.8191, 0.5212], ["Ti", 0.6858, 0.8376, 0.25], ["O", 0.8285, 0.4973, 0.4502], ["Ti", 0.1176, 0.4112, 0.6643], ["O", 0.7402, 0.5032, 0.8908], ["O", 0.8491, 0.8618, 0.3264], ["O", 0.6293, 0.4954, 0.3243], ["O", 0.2538, 0.2108, 0.0438], ["Ti", 0.1383, 0.2857, 0.9176], ["O", 0.1925, 0.5484, 0.7409], ["O", 0.238, 0.4443, 0.9925], ["O", 0.0985, 0.9971, 0.6644], ["Ti", 0.7649, 0.029, 0.0243], ["Ti", 0.3722, 0.9418, 0.5444], ["O", 0.2363, 0.8885, 0.4983], ["O", 0.851, 0.3668, 0.1832], ["Sc", 0.7154, 0.024, 0.7081], ["O", 0.0648, 0.3819, 0.8216], ["O", 0.4364, 0.0237, 0.4175], ["O", 0.2526, 0.6083, 0.4362], ["O", 0.6474, 0.1274, 0.5648], ["Ti", 0.0424, 0.6095, 0.1386], ["Sc", 0.5285, 0.7346, 0.66], ["Ti", 0.6826, 0.5873, 0.459], ["Sc", 0.1525, 0.4886, 0.3569], ["Ti", 0.9337, 0.6912, 0.9026], ["Ti", 0.8297, 0.8147, 0.4818], ["O", 0.4286, 0.5846, 0.065], ["O", 0.3847, 0.0527, 0.8901], ["O", 0.2995, 0.8694, 0.0592], ["O", 0.2061, 0.5825, 0.1925], ["Ti", 0.3794, 0.8801, 0.876], ["O", 0.0939, 0.1352, 0.8586], ["O", 0.3002, 0.7294, 0.8851], ["Ti", 0.8934, 0.5496, 0.6191], ["O", 0.5917, 0.3864, 0.7755], ["O", 0.9144, 0.067, 0.0083], ["O", 0.1731, 0.1604, 0.4572], ["O", 0.5975, 0.2088, 0.318], ["O", 0.2401, 0.3665, 0.5721], ["Sc", 0.4354, 0.7771, 0.1364], ["O", 0.9181, 0.5642, 0.0306], ["O", 0.3977, 0.4948, 0.8299], ["O", 0.7887, 0.7533, 0.9184], ["O", 0.7764, 0.9019, 0.1223], ["Ti", 0.1617, 0.825, 0.9679], ["O", 0.6241, 0.7058, 0.1597], ["O", 0.2414, 0.0918, 0.2317], ["Ti", 0.7975, 0.4532, 0.0393], ["O", 0.3083, 0.824, 0.2733], ["O", 0.7526, 0.1544, 0.1202], ["O", 0.0524, 0.2872, 0.0571], ["O", 0.6774, 0.9997, 0.326], ["O", 0.9912, 0.7488, 0.1606], ["O", 0.5078, 0.8425, 0.9674], ["O", 0.9372, 0.6242, 0.7638]]}, "run_times": ["r²SCAN and HSE06 on the channel's crystal in our DFT code (8 atoms): 8 s on 16 vCPUs (Intel Xeon).", "melt and quench of the insulator on the channel with PET-MAD, 10 runs (267 atoms): 1,107 to 2,271 s each on 16 vCPUs (AMD EPYC, Intel Xeon).", "r²SCAN relaxation of the stack in our DFT code, 10 runs (363 atoms): 186 to 449 s each on 16 vCPUs (Intel Xeon).", "melt, quench and vibrations of the glass with PET-MAD, on its energy's gradient, 6 runs (116 atoms): 4,211 to 4,891 s each on 4 vCPUs (AMD EPYC).", "r²SCAN relaxation of the glass in our DFT code, 6 runs (116 atoms): 177 to 601 s each on 16 vCPUs (AMD EPYC, Intel Xeon).", "levels of the glass in our DFT code, once with HSE06 and twice with dielectric-dependent PBE0, 6 runs (116 atoms): 321 to 1,067 s each on 16 vCPUs (AMD EPYC, Intel Xeon)."]}